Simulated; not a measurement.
{"series": "Core levels after adsorption of SiH3(NiPr2) on hydroxylated amorphous oxides", "what_changes": "the oxide", "about": "These values are gathered from the members' own records, and the series may have further members that aren't given here. A pair of members is compared in the methods that have both. The methods disagree on it if two put it in opposite orders, each by more than any stated margin, and it's otherwise too close to tell if one is within that margin. Signs are counted likewise. A percentage is null where the mean size is within the margin. Agreement between methods doesn't show that they're right.", "quantities": [{"quantity": "Si 2p3/2 binding energy from the clean face's vacuum level, in eV", "methods_and_checks": ["Plane-wave PAW DFT in VASP 6.6.1, as the difference of total energies with and without a core hole, corrected on a surface for the hole's periodic images. Each functional takes the same structure, which r²SCAN+rVV10 in our DFT code relaxed, mostly from a learned potential's proposal. Each element's binding energies are tied to one measured line, so the functionals' agreement on their size shows little, and it's their changes between members that test them. The runs have a frozen core, and on our test molecules r²SCAN's 2p shifts of Al, Si, P and S were on average 6 to 7% larger than all-electron PySCF's, by up to 0.6 eV, and some metals' were off by as large a share or more. A small shift whose initial- and final-state parts nearly cancel can be off by a larger one. A member with unlike atoms of an element gives the sort that its note names. Unless the quantity names an element, that atom can be of another element from one member to the next, as the one that binds comes first. Outside metals each face has its own zero, its vacuum level, so a change of binding energy between faces includes that of their potentials, and spectra wouldn't show it as it stands. Members can differ in their site and coverage, and their own records have the known errors."], "members": [{"member": "amorphous Al₂O₃ with 7.2 OH per nm²", "note": "2p3/2 of Si in SiH3(NiPr2) (which has no bond to the surface), bonded to 3 H and N; its sort is unchecked against measurements", "r²SCAN": 106.16, "HSE06": 106.2, "PBEsol": 106.07}, {"member": "amorphous SiO₂ with 4.1 OH per nm²", "note": "2p3/2 of Si in SiH3(NiPr2) (which has no bond to the surface), bonded to 3 H and N; its sort is unchecked against measurements", "r²SCAN": 106.52, "HSE06": 106.55, "PBEsol": 106.45}, {"member": "amorphous InGaZnO₄ with 6.9 OH per nm²", "note": "2p3/2 of Si in SiH3(NiPr2) (which has no bond to the surface), bonded to 3 H and N; its sort is unchecked against measurements", "r²SCAN": 105.71, "HSE06": 105.77, "PBEsol": 105.59}, {"member": "amorphous HfO₂ with 6.7 OH per nm²", "note": "2p3/2 of Si in SiH3(NiPr2), bonded to 3 H and N; its sort is unchecked against measurements", "r²SCAN": 105.65, "HSE06": 105.72, "PBEsol": 105.51}], "agreement": {"margin": 0.1, "all methods": {"on_each_member's_sign": {"agree": 4, "disagree": 0}, "on_each_pair's_order": {"agree": 5, "disagree": 0, "too_close_to_tell": 1}}, "HSE06 against r²SCAN": {"on_each_member's_sign": {"agree": 4, "disagree": 0}, "on_each_pair's_order": {"agree": 5, "disagree": 0, "too_close_to_tell": 1}, "mean_difference": 0.05, "mean_absolute_difference_as_percent_of_the_mean_size": 0.0, "mean_absolute_difference_in_changes_between_members_as_percent_of_their_mean_size": 4.6}, "PBEsol against r²SCAN": {"on_each_member's_sign": {"agree": 4, "disagree": 0}, "on_each_pair's_order": {"agree": 5, "disagree": 0, "too_close_to_tell": 1}, "mean_difference": -0.105, "mean_absolute_difference_as_percent_of_the_mean_size": 0.1, "mean_absolute_difference_in_changes_between_members_as_percent_of_their_mean_size": 7.8}}}, {"quantity": "shift from free SiH3(NiPr2)'s Si bonded to 3 H and N, in eV", "methods_and_checks": ["Plane-wave PAW DFT in VASP 6.6.1, as the difference of total energies with and without a core hole, corrected on a surface for the hole's periodic images. Each functional takes the same structure, which r²SCAN+rVV10 in our DFT code relaxed, mostly from a learned potential's proposal. Each element's binding energies are tied to one measured line, so the functionals' agreement on their size shows little, and it's their changes between members that test them. The runs have a frozen core, and on our test molecules r²SCAN's 2p shifts of Al, Si, P and S were on average 6 to 7% larger than all-electron PySCF's, by up to 0.6 eV, and some metals' were off by as large a share or more. A small shift whose initial- and final-state parts nearly cancel can be off by a larger one. A member with unlike atoms of an element gives the sort that its note names. Unless the quantity names an element, that atom can be of another element from one member to the next, as the one that binds comes first. Outside metals each face has its own zero, its vacuum level, so a change of binding energy between faces includes that of their potentials, and spectra wouldn't show it as it stands. Members can differ in their site and coverage, and their own records have the known errors."], "members": [{"member": "amorphous Al₂O₃ with 7.2 OH per nm²", "note": "2p3/2 of Si in SiH3(NiPr2) (which has no bond to the surface), bonded to 3 H and N; counted from free SiH3(NiPr2)'s Si bonded to 3 H and N; its sort is unchecked against measurements", "r²SCAN": -0.25, "HSE06": -0.24, "PBEsol": -0.32}, {"member": "amorphous SiO₂ with 4.1 OH per nm²", "note": "2p3/2 of Si in SiH3(NiPr2) (which has no bond to the surface), bonded to 3 H and N; counted from free SiH3(NiPr2)'s Si bonded to 3 H and N; its sort is unchecked against measurements", "r²SCAN": 0.11, "HSE06": 0.11, "PBEsol": 0.07}, {"member": "amorphous InGaZnO₄ with 6.9 OH per nm²", "note": "2p3/2 of Si in SiH3(NiPr2) (which has no bond to the surface), bonded to 3 H and N; counted from free SiH3(NiPr2)'s Si bonded to 3 H and N; its sort is unchecked against measurements", "r²SCAN": -0.71, "HSE06": -0.67, "PBEsol": -0.79}, {"member": "amorphous HfO₂ with 6.7 OH per nm²", "note": "2p3/2 of Si in SiH3(NiPr2), bonded to 3 H and N; counted from free SiH3(NiPr2)'s Si bonded to 3 H and N; its sort is unchecked against measurements", "r²SCAN": -0.76, "HSE06": -0.72, "PBEsol": -0.87}], "agreement": {"margin": 0.1, "all methods": {"on_each_member's_sign": {"agree": 3, "disagree": 0, "too_close_to_tell": 1}, "on_each_pair's_order": {"agree": 5, "disagree": 0, "too_close_to_tell": 1}}, "HSE06 against r²SCAN": {"on_each_member's_sign": {"agree": 4, "disagree": 0}, "on_each_pair's_order": {"agree": 5, "disagree": 0, "too_close_to_tell": 1}, "mean_difference": 0.0225, "mean_absolute_difference_as_percent_of_the_mean_size": 4.9, "mean_absolute_difference_in_changes_between_members_as_percent_of_their_mean_size": 4.9}, "PBEsol against r²SCAN": {"on_each_member's_sign": {"agree": 3, "disagree": 0, "too_close_to_tell": 1}, "on_each_pair's_order": {"agree": 5, "disagree": 0, "too_close_to_tell": 1}, "mean_difference": -0.075, "mean_absolute_difference_as_percent_of_the_mean_size": 16.4, "mean_absolute_difference_in_changes_between_members_as_percent_of_their_mean_size": 7.2}}}, {"quantity": "N 1s binding energy from the clean face's vacuum level, in eV", "methods_and_checks": ["Plane-wave PAW DFT in VASP 6.6.1, as the difference of total energies with and without a core hole, corrected on a surface for the hole's periodic images. Each functional takes the same structure, which r²SCAN+rVV10 in our DFT code relaxed, mostly from a learned potential's proposal. Each element's binding energies are tied to one measured line, so the functionals' agreement on their size shows little, and it's their changes between members that test them. The runs have a frozen core, and on our test molecules r²SCAN's 2p shifts of Al, Si, P and S were on average 6 to 7% larger than all-electron PySCF's, by up to 0.6 eV, and some metals' were off by as large a share or more. A small shift whose initial- and final-state parts nearly cancel can be off by a larger one. A member with unlike atoms of an element gives the sort that its note names. Unless the quantity names an element, that atom can be of another element from one member to the next, as the one that binds comes first. Outside metals each face has its own zero, its vacuum level, so a change of binding energy between faces includes that of their potentials, and spectra wouldn't show it as it stands. Members can differ in their site and coverage, and their own records have the known errors."], "members": [{"member": "amorphous Al₂O₃ with 7.2 OH per nm²", "note": "1s of N in SiH3(NiPr2) (which has no bond to the surface), bonded to 2 C and Si; its sort is unchecked against measurements", "r²SCAN": 403.65, "HSE06": 403.7, "PBEsol": 403.78}, {"member": "amorphous SiO₂ with 4.1 OH per nm²", "note": "1s of N in SiH3(NiPr2) (which has no bond to the surface), bonded to 2 C and Si; its sort is unchecked against measurements", "r²SCAN": 403.99, "HSE06": 404.05, "PBEsol": 404.13}, {"member": "amorphous InGaZnO₄ with 6.9 OH per nm²", "note": "1s of N in SiH3(NiPr2) (which has no bond to the surface), bonded to 2 C and Si; its sort is unchecked against measurements", "r²SCAN": 403.34, "HSE06": 403.42, "PBEsol": 403.45}, {"member": "amorphous HfO₂ with 6.7 OH per nm²", "note": "1s of N in SiH3(NiPr2), bonded to 2 C and Si; its sort is unchecked against measurements", "r²SCAN": 402.97, "HSE06": 403.04, "PBEsol": 403.06}], "agreement": {"margin": 0.1, "all methods": {"on_each_member's_sign": {"agree": 4, "disagree": 0}, "on_each_pair's_order": {"agree": 6, "disagree": 0}}, "HSE06 against r²SCAN": {"on_each_member's_sign": {"agree": 4, "disagree": 0}, "on_each_pair's_order": {"agree": 6, "disagree": 0}, "mean_difference": 0.065, "mean_absolute_difference_as_percent_of_the_mean_size": 0.0, "mean_absolute_difference_in_changes_between_members_as_percent_of_their_mean_size": 3.0}, "PBEsol against r²SCAN": {"on_each_member's_sign": {"agree": 4, "disagree": 0}, "on_each_pair's_order": {"agree": 6, "disagree": 0}, "mean_difference": 0.117, "mean_absolute_difference_as_percent_of_the_mean_size": 0.0, "mean_absolute_difference_in_changes_between_members_as_percent_of_their_mean_size": 5.0}}}, {"quantity": "shift from free SiH3(NiPr2)'s N bonded to 2 C and Si, in eV", "methods_and_checks": ["Plane-wave PAW DFT in VASP 6.6.1, as the difference of total energies with and without a core hole, corrected on a surface for the hole's periodic images. Each functional takes the same structure, which r²SCAN+rVV10 in our DFT code relaxed, mostly from a learned potential's proposal. Each element's binding energies are tied to one measured line, so the functionals' agreement on their size shows little, and it's their changes between members that test them. The runs have a frozen core, and on our test molecules r²SCAN's 2p shifts of Al, Si, P and S were on average 6 to 7% larger than all-electron PySCF's, by up to 0.6 eV, and some metals' were off by as large a share or more. A small shift whose initial- and final-state parts nearly cancel can be off by a larger one. A member with unlike atoms of an element gives the sort that its note names. Unless the quantity names an element, that atom can be of another element from one member to the next, as the one that binds comes first. Outside metals each face has its own zero, its vacuum level, so a change of binding energy between faces includes that of their potentials, and spectra wouldn't show it as it stands. Members can differ in their site and coverage, and their own records have the known errors."], "members": [{"member": "amorphous Al₂O₃ with 7.2 OH per nm²", "note": "1s of N in SiH3(NiPr2) (which has no bond to the surface), bonded to 2 C and Si; counted from free SiH3(NiPr2)'s N bonded to 2 C and Si; its sort is unchecked against measurements", "r²SCAN": 0.02, "HSE06": 0.04, "PBEsol": -0.03}, {"member": "amorphous SiO₂ with 4.1 OH per nm²", "note": "1s of N in SiH3(NiPr2) (which has no bond to the surface), bonded to 2 C and Si; counted from free SiH3(NiPr2)'s N bonded to 2 C and Si; its sort is unchecked against measurements", "r²SCAN": 0.36, "HSE06": 0.39, "PBEsol": 0.33}, {"member": "amorphous InGaZnO₄ with 6.9 OH per nm²", "note": "1s of N in SiH3(NiPr2) (which has no bond to the surface), bonded to 2 C and Si; counted from free SiH3(NiPr2)'s N bonded to 2 C and Si; its sort is unchecked against measurements", "r²SCAN": -0.29, "HSE06": -0.24, "PBEsol": -0.36}, {"member": "amorphous HfO₂ with 6.7 OH per nm²", "note": "1s of N in SiH3(NiPr2), bonded to 2 C and Si; counted from free SiH3(NiPr2)'s N bonded to 2 C and Si; its sort is unchecked against measurements", "r²SCAN": -0.66, "HSE06": -0.63, "PBEsol": -0.75}], "agreement": {"margin": 0.1, "all methods": {"on_each_member's_sign": {"agree": 3, "disagree": 0, "too_close_to_tell": 1}, "on_each_pair's_order": {"agree": 6, "disagree": 0}}, "HSE06 against r²SCAN": {"on_each_member's_sign": {"agree": 3, "disagree": 0, "too_close_to_tell": 1}, "on_each_pair's_order": {"agree": 6, "disagree": 0}, "mean_difference": 0.0325, "mean_absolute_difference_as_percent_of_the_mean_size": 9.8, "mean_absolute_difference_in_changes_between_members_as_percent_of_their_mean_size": 2.7}, "PBEsol against r²SCAN": {"on_each_member's_sign": {"agree": 3, "disagree": 0, "too_close_to_tell": 1}, "on_each_pair's_order": {"agree": 6, "disagree": 0}, "mean_difference": -0.06, "mean_absolute_difference_as_percent_of_the_mean_size": 18.0, "mean_absolute_difference_in_changes_between_members_as_percent_of_their_mean_size": 5.9}}}, {"quantity": "C 1s binding energy from the clean face's vacuum level, in eV", "methods_and_checks": ["Plane-wave PAW DFT in VASP 6.6.1, as the difference of total energies with and without a core hole, corrected on a surface for the hole's periodic images. Each functional takes the same structure, which r²SCAN+rVV10 in our DFT code relaxed, mostly from a learned potential's proposal. Each element's binding energies are tied to one measured line, so the functionals' agreement on their size shows little, and it's their changes between members that test them. The runs have a frozen core, and on our test molecules r²SCAN's 2p shifts of Al, Si, P and S were on average 6 to 7% larger than all-electron PySCF's, by up to 0.6 eV, and some metals' were off by as large a share or more. A small shift whose initial- and final-state parts nearly cancel can be off by a larger one. A member with unlike atoms of an element gives the sort that its note names. Unless the quantity names an element, that atom can be of another element from one member to the next, as the one that binds comes first. Outside metals each face has its own zero, its vacuum level, so a change of binding energy between faces includes that of their potentials, and spectra wouldn't show it as it stands. Members can differ in their site and coverage, and their own records have the known errors."], "members": [{"member": "amorphous Al₂O₃ with 7.2 OH per nm²", "note": "1s of C in SiH3(NiPr2) (which has no bond to the surface), bonded to H, N and 2 C; its sort is unchecked against measurements", "r²SCAN": 290.91, "HSE06": 290.97, "PBEsol": 290.9}, {"member": "amorphous SiO₂ with 4.1 OH per nm²", "note": "1s of C in SiH3(NiPr2) (which has no bond to the surface), bonded to H, N and 2 C; its sort is unchecked against measurements", "r²SCAN": 290.99, "HSE06": 291.04, "PBEsol": 291.01}, {"member": "amorphous InGaZnO₄ with 6.9 OH per nm²", "note": "1s of C in SiH3(NiPr2) (which has no bond to the surface), bonded to H, N and 2 C; its sort is unchecked against measurements", "r²SCAN": 290.64, "HSE06": 290.73, "PBEsol": 290.61}, {"member": "amorphous HfO₂ with 6.7 OH per nm²", "note": "1s of C in SiH3(NiPr2), bonded to H, N and 2 C; its sort is unchecked against measurements", "r²SCAN": 290.55, "HSE06": 290.61, "PBEsol": 290.53}], "agreement": {"margin": 0.1, "all methods": {"on_each_member's_sign": {"agree": 4, "disagree": 0}, "on_each_pair's_order": {"agree": 4, "disagree": 0, "too_close_to_tell": 2}}, "HSE06 against r²SCAN": {"on_each_member's_sign": {"agree": 4, "disagree": 0}, "on_each_pair's_order": {"agree": 4, "disagree": 0, "too_close_to_tell": 2}, "mean_difference": 0.065, "mean_absolute_difference_as_percent_of_the_mean_size": 0.0, "mean_absolute_difference_in_changes_between_members_as_percent_of_their_mean_size": 7.5}, "PBEsol against r²SCAN": {"on_each_member's_sign": {"agree": 4, "disagree": 0}, "on_each_pair's_order": {"agree": 4, "disagree": 0, "too_close_to_tell": 2}, "mean_difference": -0.01, "mean_absolute_difference_as_percent_of_the_mean_size": 0.0, "mean_absolute_difference_in_changes_between_members_as_percent_of_their_mean_size": 10.1}}}, {"quantity": "shift from free SiH3(NiPr2)'s C bonded to H, N and 2 C, in eV", "methods_and_checks": ["Plane-wave PAW DFT in VASP 6.6.1, as the difference of total energies with and without a core hole, corrected on a surface for the hole's periodic images. Each functional takes the same structure, which r²SCAN+rVV10 in our DFT code relaxed, mostly from a learned potential's proposal. Each element's binding energies are tied to one measured line, so the functionals' agreement on their size shows little, and it's their changes between members that test them. The runs have a frozen core, and on our test molecules r²SCAN's 2p shifts of Al, Si, P and S were on average 6 to 7% larger than all-electron PySCF's, by up to 0.6 eV, and some metals' were off by as large a share or more. A small shift whose initial- and final-state parts nearly cancel can be off by a larger one. A member with unlike atoms of an element gives the sort that its note names. Unless the quantity names an element, that atom can be of another element from one member to the next, as the one that binds comes first. Outside metals each face has its own zero, its vacuum level, so a change of binding energy between faces includes that of their potentials, and spectra wouldn't show it as it stands. Members can differ in their site and coverage, and their own records have the known errors."], "members": [{"member": "amorphous Al₂O₃ with 7.2 OH per nm²", "note": "1s of C in SiH3(NiPr2) (which has no bond to the surface), bonded to H, N and 2 C; counted from free SiH3(NiPr2)'s C bonded to H, N and 2 C; its sort is unchecked against measurements", "r²SCAN": -0.45, "HSE06": -0.43, "PBEsol": -0.53}, {"member": "amorphous SiO₂ with 4.1 OH per nm²", "note": "1s of C in SiH3(NiPr2) (which has no bond to the surface), bonded to H, N and 2 C; counted from free SiH3(NiPr2)'s C bonded to H, N and 2 C; its sort is unchecked against measurements", "r²SCAN": -0.37, "HSE06": -0.36, "PBEsol": -0.42}, {"member": "amorphous InGaZnO₄ with 6.9 OH per nm²", "note": "1s of C in SiH3(NiPr2) (which has no bond to the surface), bonded to H, N and 2 C; counted from free SiH3(NiPr2)'s C bonded to H, N and 2 C; its sort is unchecked against measurements", "r²SCAN": -0.72, "HSE06": -0.68, "PBEsol": -0.82}, {"member": "amorphous HfO₂ with 6.7 OH per nm²", "note": "1s of C in SiH3(NiPr2), bonded to H, N and 2 C; counted from free SiH3(NiPr2)'s C bonded to H, N and 2 C; its sort is unchecked against measurements", "r²SCAN": -0.81, "HSE06": -0.79, "PBEsol": -0.9}], "agreement": {"margin": 0.1, "all methods": {"on_each_member's_sign": {"agree": 4, "disagree": 0}, "on_each_pair's_order": {"agree": 4, "disagree": 0, "too_close_to_tell": 2}}, "HSE06 against r²SCAN": {"on_each_member's_sign": {"agree": 4, "disagree": 0}, "on_each_pair's_order": {"agree": 4, "disagree": 0, "too_close_to_tell": 2}, "mean_difference": 0.0225, "mean_absolute_difference_as_percent_of_the_mean_size": 3.8, "mean_absolute_difference_in_changes_between_members_as_percent_of_their_mean_size": 5.7}, "PBEsol against r²SCAN": {"on_each_member's_sign": {"agree": 4, "disagree": 0}, "on_each_pair's_order": {"agree": 4, "disagree": 0, "too_close_to_tell": 2}, "mean_difference": -0.08, "mean_absolute_difference_as_percent_of_the_mean_size": 13.6, "mean_absolute_difference_in_changes_between_members_as_percent_of_their_mean_size": 10.1}}}, {"quantity": "shift from free SiH3(NiPr2)'s C bonded to 3 H and C, in eV", "methods_and_checks": ["Plane-wave PAW DFT in VASP 6.6.1, as the difference of total energies with and without a core hole, corrected on a surface for the hole's periodic images. Each functional takes the same structure, which r²SCAN+rVV10 in our DFT code relaxed, mostly from a learned potential's proposal. Each element's binding energies are tied to one measured line, so the functionals' agreement on their size shows little, and it's their changes between members that test them. The runs have a frozen core, and on our test molecules r²SCAN's 2p shifts of Al, Si, P and S were on average 6 to 7% larger than all-electron PySCF's, by up to 0.6 eV, and some metals' were off by as large a share or more. A small shift whose initial- and final-state parts nearly cancel can be off by a larger one. A member with unlike atoms of an element gives the sort that its note names. Unless the quantity names an element, that atom can be of another element from one member to the next, as the one that binds comes first. Outside metals each face has its own zero, its vacuum level, so a change of binding energy between faces includes that of their potentials, and spectra wouldn't show it as it stands. Members can differ in their site and coverage, and their own records have the known errors."], "members": [{"member": "amorphous Al₂O₃ with 7.2 OH per nm²", "note": "1s of C in SiH3(NiPr2) (which has no bond to the surface), bonded to 3 H and C; counted from free SiH3(NiPr2)'s C bonded to 3 H and C; its sort is unchecked against measurements", "r²SCAN": -0.22, "HSE06": -0.2, "PBEsol": -0.29}, {"member": "amorphous SiO₂ with 4.1 OH per nm²", "note": "1s of C in SiH3(NiPr2) (which has no bond to the surface), bonded to 3 H and C; counted from free SiH3(NiPr2)'s C bonded to 3 H and C; its sort is unchecked against measurements", "r²SCAN": -0.46, "HSE06": -0.46, "PBEsol": -0.53}, {"member": "amorphous InGaZnO₄ with 6.9 OH per nm²", "note": "1s of C in SiH3(NiPr2) (which has no bond to the surface), bonded to 3 H and C; counted from free SiH3(NiPr2)'s C bonded to 3 H and C (the one at 290.21 eV in r²SCAN, 1.53 Å from its heavy neighbour); its sort is unchecked against measurements. Of its like atoms that share a line, only the one with the hole gives the shift. They differ in the gas, so a step to another member can include a change of atom.", "r²SCAN": -0.53, "HSE06": -0.5, "PBEsol": -0.64}, {"member": "amorphous HfO₂ with 6.7 OH per nm²", "note": "1s of C in SiH3(NiPr2), bonded to 3 H and C; counted from free SiH3(NiPr2)'s C bonded to 3 H and C (the one at 290.21 eV in r²SCAN, 1.53 Å from its heavy neighbour); its sort is unchecked against measurements. Of its like atoms that share a line, only the one with the hole gives the shift. They differ in the gas, so a step to another member can include a change of atom.", "r²SCAN": -0.39, "HSE06": -0.37, "PBEsol": -0.46}], "agreement": {"margin": 0.1, "all methods": {"on_each_member's_sign": {"agree": 4, "disagree": 0}, "on_each_pair's_order": {"agree": 4, "disagree": 0, "too_close_to_tell": 2}}, "HSE06 against r²SCAN": {"on_each_member's_sign": {"agree": 4, "disagree": 0}, "on_each_pair's_order": {"agree": 4, "disagree": 0, "too_close_to_tell": 2}, "mean_difference": 0.0175, "mean_absolute_difference_as_percent_of_the_mean_size": 4.4, "mean_absolute_difference_in_changes_between_members_as_percent_of_their_mean_size": 9.0}, "PBEsol against r²SCAN": {"on_each_member's_sign": {"agree": 4, "disagree": 0}, "on_each_pair's_order": {"agree": 4, "disagree": 0, "too_close_to_tell": 2}, "mean_difference": -0.08, "mean_absolute_difference_as_percent_of_the_mean_size": 20.0, "mean_absolute_difference_in_changes_between_members_as_percent_of_their_mean_size": 12.0}}}]}